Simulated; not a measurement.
{"formula": "MgCd4S5", "space_group": "R3m", "property": "Bader charges", "method": {"name": "r²SCAN+rVV10, with Bader's analysis of the density", "program": "our DFT code", "known_error": "In our tests on over 100 crystals, our DFT code's and VASP's mean charges of an element differed by 0.01 e in the median, and by about 0.3 e at most, in perchlorates, where our DFT code's match a calculation with all the electrons."}, "notes": ["Sites are numbered by element in the order of the structure's list, and are given only where an element's atoms differ by 0.05 e or more.", "A Bader charge is not an oxidation state: in a salt it's usually smaller, and in an alloy it also counts how the atoms share the space.", "Our own script averages the atoms' charges, and gives any maximum of the density on a bond between two like atoms of a non-metal or metalloid to those atoms.", "The remaining notes are on the crystal's structure and ground state.", "The gap in r²SCAN+rVV10 is typically 20 to 30% too narrow, by our tests."], "structure": {"cell": {"a": 4.108, "c": 50.327}, "sites": [["Mg", "3a", 0, 0, 0], ["Cd", "3a", 0, 0, 0.2], ["Cd", "3a", 0, 0, 0.398], ["Cd", "3a", 0, 0, 0.6008], ["Cd", "3a", 0, 0, 0.7991], ["S", "3a", 0, 0, 0.1497], ["S", "3a", 0, 0, 0.3476], ["S", "3a", 0, 0, 0.5506], ["S", "3a", 0, 0, 0.7488], ["S", "3a", 0, 0, 0.9516]], "relaxed_in": "r²SCAN+rVV10", "starting_structure": "a calculated one from the Alexandria database"}, "values": {"mean_charges_e": {"Mg": 1.68, "Cd": 0.93, "S": -1.08}, "charges_of_unlike_sites_e": {"S1": -0.93, "S2": -1.48, "S3": -0.93, "S4": -0.94, "S5": -1.12}, "mean_basin_volumes_Å3": {"Mg": 6.5, "Cd": 20.4, "S": 31.4}}, "ground_state": {"method": "r²SCAN+rVV10", "program": "our DFT code", "energy_above_hull_meV_per_atom": 16, "magnetic_order": "none"}, "run_times": {"this_property": ["Our DFT code, r²SCAN+rVV10 single point with Bader charges (10 atoms, 196 k-points): 32 s on 4 vCPUs (Intel Xeon)."]}}